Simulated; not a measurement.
{"formula": "LaNiGa2Al4", "space_group": "P4/mmm", "property": "optical response and colour of a metal", "method": {"name": "r²SCAN", "program": "dft", "known_error": "In our tests on 21 metals, its reflectance near 633 nm missed the measured one by 4 percentage points in the median, but by 19 to 28 in copper, TiN and AuAl₂, and in an earlier test by 38 in VN."}, "notes": ["The spectrum is that of independent particles, without local fields or spin–orbit coupling. The free electrons' damping isn't calculated, but taken as 0.1 eV. The transitions between bands are smeared by 0.1 eV, and their lifetimes, which would smooth peaks and dips, are left out.", "A reflectance is a flat surface's at normal incidence, and the colour is that of its mirror reflection in daylight. They and ε are means over polarisations. The film is free-standing and has that mean ε, and the sunlight is AM1.5G. The sphere is far smaller than the wavelength, and a value for a range is a mean over photon energy. The dip is the lowest clear local minimum from 390 to 750 nm, and its place is only rough.", "r²SCAN misplaces the f levels of La, so the transitions from or to them are unreliable.", "The lowest plasmon is taken as the first energy at which ε₁ rises through zero with an ε₂ under 2, or under 5 if that zero is sharp. The strongest peak of energy loss can lie far higher. Over 8 eV ε₁ often grazes zero, so the plasmon can be many eV wide, and another zero could have counted. Its energy hasn't been tested against measurement."], "values": {"unscreened_plasma_energy_of_free_electrons_eV": 4.22, "least_unscreened_plasma_energy_over_polarisations_eV": 3.54, "polarisation_of_plasmon_and_onset": "across c", "lowest_plasmon_eV": 14.72, "interband_onset_eV": null, "reflectance_percent": {"450 nm": 53, "550 nm": 51, "633 nm": 51, "650 nm": 51}, "permittivity_at_633_nm": {"ε1": 4.0, "ε2": 20}, "dip_in_reflectance": {"wavelength_nm": 620, "reflectance_percent": 51}, "interband_ε2": {"0.5 eV": 44, "0.75 eV": 40, "1 eV": 29, "1.25 eV": 27, "1.5 eV": 26, "2 eV": 20, "3 eV": 22, "5 eV": 8.1}, "colour_CIELAB": {"L*": 77, "a*": 1, "b*": -2, "C*": 2}, "sunlight_absorbed_by_an_opaque_piece_percent": 43, "daylight_through_a_10_nm_film_percent": 21, "width_of_hyperbolic_range_eV": 0.0, "absorption_of_a_small_sphere_in_water_um2_per_um3": {"400 to 700 nm": 11, "700 to 1350 nm": 5.2}, "mean_interband_ε2_from_800_to_2500_nm": 32}, "structure": {"cell": {"a": 4.201, "c": 8.144}, "sites": [["La", "1a", 0, 0, 0], ["Ni", "1b", 0, 0, 0.5], ["Ga", "2h", 0.5, 0.5, 0.1498], ["Al", "4i", 0, 0.5, 0.3388]], "relaxed_in": "r²SCAN", "starting_structure": "a guess, made by putting other elements into another crystal's structure, and relaxing or resizing it with learned potentials"}, "ground_state": {"method": "r²SCAN", "program": "dft", "energy_above_hull_meV_per_atom": 0, "magnetic_order": "none"}, "notes_on_the_results": {"notes": ["The free electrons' plasma energy is 4.22 eV (4.5 across c and 3.5 along c). The plasmon is given for light polarised across c, where the crystal conducts best. That polarisation's ε₁ first rises through zero at 1.22 eV, but with an ε₂ of 29 that is too damped to count as a plasmon. The lowest zero that is sharp, or has little loss, is the plasmon at 14.72 eV.", "For light polarised across c, the ε₂ of the transitions between bands is already over 1 at 0.3 eV, the lowest energy that is looked at, so no onset is given. A clear window, in which it stays under 1 just above the plasmon, is looked for only where the plasmon lies under 5 eV.", "At 633 nm, depending on the polarisation, it reflects 50% across c and 53% along c, a contrast of 4 points by the unrounded values.", "The absorption of a small sphere of it in water has no strong, clear peak between 0.5 and 5 eV, but rises to 55 μm² per μm³ by 5 eV. The sphere's plasmon needs ε₁ near −3.5 and a small ε₂.", "From 0.96 eV to 1.21 eV, ε₁ is negative for one polarisation and positive for another, and that is the widest of several such stretches. But to count as hyperbolic it has to be larger in size than ε₂ in both, and no such range is 0.05 eV wide. Within that stretch it comes nearest at 1.03 eV, where ε is −3.2 + 31i across c and 3.3 + 28i along c."]}, "run_times": {"this_property": ["r²SCAN single point with independent-particle optics (8 atoms, 400 k-points, 60 empty bands): 8.7 min on 4 vCPUs (AMD EPYC)."]}}